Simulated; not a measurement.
{"compound": "Lu(C12H26N5)(C5H5)2", "formula": "C22H36LuN5", "g_per_mol": 545.5, "ligands_with_charges_guessed_from_their_bond_lengths": {"C12H26N5": "CC(C)N=C(N=C(N(C)C)N(C)C)[N-]C(C)C, bound by 2 N in the start", "C5H5": "c1cc[cH-]c1, bound by 5 C in the start"}, "crystal": "This packing is hypothetical. The start is the measured structure of Yb(C12H26N5)(C5H5)2 (at 293 K, Jie Zhang et al., 2005, doi:10.1021/ic048683x; COD 4308454), with its Yb replaced by Lu. A real crystal of the compound, if there is one, may pack or join in another way, which would probably make it less volatile. As it's used here, it's in P-1 and is made of molecules, with 2 C22H36LuN5 in a primitive cell.", "method": "Plane-wave PAW DFT in VASP 6.6.1, at 520 eV, without spin–orbit coupling. rev-vdW-DF2 relaxed the crystal, with its cell and in its starting symmetry unless a mode at Γ proved clearly unstable, and the free molecule. r²SCAN-D4, r²SCAN+rVV10 and, in all but the dearest crystals, PBE0-D4 are single points on those structures. The compound is taken to stay this crystal and to evaporate whole: melting, other crystal forms, the loss of a ligand and decomposition weren't calculated, so a value doesn't show that it can be sublimed. Each molecule is in a cube that keeps it over 9 Å from its images, with a dipole correction. The crystal's k-mesh is 2×2×2 for its energies, in a primitive cell of 9.5×10.1×12.9 Å, and repeats over at least 10.5 Å for its relaxation. PBE0's exact exchange is cut off at 7 Å in both phases. No larger or smaller molecule was tried in the vapour. Its vibrations weren't calculated, so it has no vapour pressure, and the crystal's stability is untested.", "known_errors": ["In a check against measurements, rev-vdW-DF2 met our marks for enthalpies and temperatures, but missed our mark for changes between like compounds. They're mostly halides, carbonyls, cyclopentadienyls and β-diketonates, with no amide or alkoxide. Some vibrations, single points and gases' shapes were redone after its first scores.", "On 69 measured crystals the enthalpy's mean error was 13% in rev-vdW-DF2, 13% in r²SCAN-D4, 19% in r²SCAN+rVV10 and 11% in PBE0-D4, with biases of +8%, +3%, +17% and +3%. Part of that is the measurements', as two of one compound differ by 13% on average, in the 39 that have several. In rev-vdW-DF2 the change between 92 like pairs was off by 14 kJ/mol (81% of its mean size), with the right sign in 40 of the 53 changes of 10 kJ/mol or more.", "On 29, the kelvins at which a measured pressure is reached were off by 8%, 12%, 8% and 12%, in that order of methods, and the pressures by a mean 1.0, 1.6, 1.0 and 1.7 powers of ten. For the 16 metal-organics, hypothetical packings included, log10 of the calculated pressure over the measured one averaged +1.2, +1.9, +0.1 and +2.4, and 9 M(acac)3's entropies of sublimation were 12 to 20% too high, which r²SCAN+rVV10's high enthalpies offset.", "Hypothetical packings were off by 24% in 25 enthalpies and 15% in 6 temperatures, in rev-vdW-DF2. The worst temperature, ZrBr4's, was off by -44%.", "A second DFT program, our DFT code, repeated 44 early crystals' static energies on the same structures. It differed by a mean 1.5% in r²SCAN+rVV10, but was always lower in rev-vdW-DF2: by 4 to 7% for compounds with carbon, and by up to 18% for halides.", "In small crystals, 680 eV (six tested) or finer grids (five) moved the static energies by 0.6% at most. Another 3 Å on the least vacuum and the mesh's least repeat (eleven) moved them by up to 0.3%, or 2% in SbI3. A larger cell for the vibrations moved six crystals' entropies by up to 1.6%, and their lowest optical modes by up to 7%, but in 39 whose first cell had forces of over 0.04 eV/Å it moved the entropy by up to 6%, and in 17 of those a low mode by 10 to 58%. ", "For a random 30 early molecules of over 35 atoms, a longer search of the gas's shapes, from another seed, gained at most 0.6 kJ/mol (0.3% of the static energy). "], "spin": {"net_unpaired_electrons": "0", "about": "No other spin of the crystal's own molecule was calculated. The 4f shell of Lu is held in the core, and isn't counted."}, "sublimation": [{"change": "Lu(C12H26N5)(C5H5)2, crystal → Lu(C12H26N5)(C5H5)2, gas", "static_energy_kJ_per_mol": {"rev-vdW-DF2": 148.9, "r²SCAN-D4": 128.6, "r²SCAN+rVV10": 154.4, "PBE0-D4": 120.3, "range": "34.1 kJ/mol, 25% of their mean size"}, "enthalpy_at_298_K_kJ_per_mol_guessed_as_2RT_less": {"rev-vdW-DF2": 143.9, "r²SCAN-D4": 123.7, "r²SCAN+rVV10": 149.4, "PBE0-D4": 115.4, "range": "34.0 kJ/mol, 26% of their mean size"}}], "parts_of_the_first_static_energy_kJ_per_mol": {"parting_the_rigid_molecules_in_rev-vdW-DF2": 163.2, "their_relaxing_in_the_gas_in_rev-vdW-DF2": -14.3, "the_D4_term_of_r²SCAN-D4": 89.2, "the_D4_term_of_PBE0-D4": 141.0}, "in_rev-vdW-DF2": {"mean_bonds_Å": {"relaxed_crystal": {"Lu–N": 2.246, "Lu–C": 2.614}, "gas": {"Lu–N": 2.252, "Lu–C": 2.604}}, "crystal": {"density_g_per_cm3": 1.621, "short_contacts_between_molecules_Å": {"H···H": 2.03, "C···H": 2.73, "C···C": 3.49}, "space_group": "P-1", "hall_symbol": "-P 1", "cell_Å_and_degrees": [9.543, 10.107, 12.865, 73.85, 69.751, 86.383], "fractional_sites": "Lu 0.6557 0.8665 0.7519; N 0.0531 0.6849 0.7260; N 0.2204 0.5114 0.6968; N 0.9864 0.4531 0.8409; N 0.8626 0.8327 0.7970; N 0.8224 0.7144 0.6838; C 0.0820 0.5540 0.7538; C 0.3003 0.4075 0.7562; C 0.3144 0.6016 0.5881; C 0.8650 0.4872 0.9339; C 0.9829 0.3103 0.8383; C 0.8429 0.9396 0.9466; C 0.0752 0.9809 0.7689; C 0.8443 0.6973 0.4933; C 0.7646 0.4894 0.6630; C 0.9495 0.8770 0.8548; C 0.8614 0.6231 0.6093; C 0.9140 0.7384 0.7373; C 0.3757 0.8501 0.8891; C 0.3946 0.7423 0.8350; C 0.4622 0.8223 0.9623; C 0.4915 0.6460 0.8768; C 0.5333 0.6957 0.9551; C 0.5304 0.0693 0.6420; C 0.5973 0.1287 0.7023; C 0.6466 0.0253 0.5560; C 0.7549 0.1226 0.6524; C 0.7855 0.0587 0.5620; H 0.4059 0.4539 0.7498; H 0.3288 0.3199 0.7178; H 0.2333 0.3690 0.8478; H 0.2456 0.6717 0.5460; H 0.3788 0.5380 0.5318; H 0.3942 0.6653 0.6008; H 0.8859 0.5901 0.9395; H 0.8574 0.4104 0.0158; H 0.7561 0.4845 0.9219; H 0.8674 0.2789 0.8524; H 0.0171 0.2396 0.9072; H 0.0562 0.2984 0.7547; H 0.7867 0.0273 0.9063; H 0.9022 0.9785 0.9925; H 0.7555 0.8634 0.0103; H 0.1534 0.9324 0.7058; H 0.1373 0.0198 0.8131; H 0.0272 0.0696 0.7223; H 0.7269 0.7257 0.5058; H 0.8753 0.6302 0.4348; H 0.9147 0.7925 0.4524; H 0.7656 0.4378 0.7502; H 0.8033 0.4169 0.6096; H 0.6477 0.5123 0.6695; H 0.0031 0.7874 0.8972; H 0.9800 0.5956 0.5926; H 0.3085 0.9398 0.8754; H 0.3407 0.7340 0.7746; H 0.4718 0.8862 0.0154; H 0.5285 0.5513 0.8529; H 0.6085 0.6466 0.0003; H 0.4109 0.0574 0.6603; H 0.5387 0.1724 0.7737; H 0.6321 0.9753 0.4953; H 0.8372 0.1612 0.6789; H 0.8955 0.0408 0.5055"}, "gas": {"Lu(C12H26N5)(C5H5)2": {"search": "The learned potential OrbMol-v2 relaxed 40 shaken starts, with any groups turned, and no other isomer tried. DFT relaxed the shape that it has in the crystal's start, and the potential's lowest. They ended within 0.3 kJ/mol. One ring was then turned halfway to its next atom and it was relaxed again, which gained under 0.3 kJ/mol, if anything.", "ligand_atoms_at_bonding_distance": "Lu has 10 C and 2 N", "dipole_D": 6.36, "structure_Å": "Lu -0.928 0.750 0.782; N 1.381 -1.089 -1.994; N 2.766 -2.760 -2.801; N 3.286 -1.806 -0.732; N 0.454 0.854 -0.984; N 0.053 -1.139 0.025; C 2.425 -1.845 -1.817; C 4.149 -2.860 -3.257; C 1.785 -3.017 -3.844; C 3.321 -0.650 0.146; C 3.847 -3.023 -0.162; C 1.130 3.132 -1.492; C 0.260 1.627 -3.324; C -1.079 -3.142 -0.883; C -0.257 -3.043 1.501; C 1.052 1.696 -2.010; C 0.000 -2.592 0.062; C 0.667 -0.474 -0.980; C -0.584 0.777 3.360; C 0.699 0.514 2.806; C -0.943 2.105 3.015; C 1.122 1.671 2.107; C 0.101 2.654 2.230; C -3.482 0.836 1.276; C -3.186 2.008 0.529; C -3.290 -0.283 0.426; C -2.819 1.609 -0.783; C -2.879 0.193 -0.848; H 4.291 -2.275 -4.186; H 4.412 -3.909 -3.467; H 4.832 -2.467 -2.497; H 0.785 -3.101 -3.403; H 2.045 -3.962 -4.344; H 1.763 -2.208 -4.598; H 3.053 0.255 -0.413; H 4.346 -0.534 0.535; H 2.625 -0.752 0.998; H 3.428 -3.194 0.848; H 4.945 -2.952 -0.066; H 3.598 -3.884 -0.792; H 0.120 3.505 -1.251; H 1.568 3.800 -2.250; H 1.741 3.192 -0.578; H 0.203 0.589 -3.681; H 0.739 2.241 -4.104; H -0.765 2.003 -3.170; H -2.080 -2.828 -0.548; H -1.053 -4.244 -0.913; H -0.928 -2.761 -1.905; H 0.548 -2.706 2.171; H -0.329 -4.140 1.564; H -1.206 -2.617 1.870; H 2.083 1.346 -2.226; H 0.970 -3.025 -0.253; H -1.174 0.089 3.964; H 1.255 -0.417 2.903; H -1.866 2.610 3.293; H 2.057 1.787 1.564; H 0.126 3.658 1.808; H -3.801 0.803 2.316; H -3.243 3.032 0.894; H -3.438 -1.326 0.703; H -2.536 2.272 -1.598; H -2.627 -0.418 -1.712"}}}, "run_times": ["r²SCAN single point on a molecule, to choose its spin, in VASP (64 atoms): 136 s on 16 vCPUs (AMD EPYC).", "rev-vdW-DF2 relaxation of a crystal and its cell in VASP (128 atoms): 4,274 s on 16 vCPUs (Intel Xeon).", "single points on a crystal, up to r²SCAN+rVV10, in VASP (128 atoms): 1,879 s on 16 vCPUs (Intel Xeon).", "single points on a crystal, up to PBE0, in VASP (128 atoms): 22,870 s on 32 vCPUs (Intel Xeon).", "rev-vdW-DF2 single point on a molecule in its crystal's shape, in VASP (64 atoms): 270 s on 16 vCPUs (Intel Xeon).", "a search of a molecule's shapes, with the learned potential OrbMol-v2 (64 atoms): 371 s on 8 vCPUs (Intel Xeon).", "rev-vdW-DF2 relaxation of a molecule in VASP, 3 runs (64 atoms): 1,370 to 3,169 s each on 16 vCPUs (AMD EPYC, Intel Xeon).", "single points on a molecule, up to r²SCAN+rVV10, in VASP (64 atoms): 1,018 s on 16 vCPUs (Intel Xeon).", "single points on a molecule, up to PBE0, in VASP (64 atoms): 1,249 s on 16 vCPUs (AMD EPYC)."]}